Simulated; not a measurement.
{"formula": "GaN", "space_group": "P6_3mc", "property": "barrier to an ion's migration", "of": {"ion": "N", "charge": -3, "mechanism": "vacancy", "path": "the easiest"}, "method": {"name": "r²SCAN in a supercell, on paths from nudged elastic bands in the learned potential PET-MAD", "program": "The DFT code, with UPET 0.3.1 and ASE 3.30 for the paths"}, "notes": ["The barrier is the least energy, above the lowest form of one isolated vacancy, at which the hops that were found join into an endless path. The energy to make the vacancy, its binding to other defects, and zero-point motion are left out.", "The supercell has 72 atoms and repeats every 9.5 Å, with the crystal's lattice held. The vacancy is made by removing N³⁻, against a uniform background charge, so no polaron goes with it. A real vacancy may take a lower charge than that.", "The potential's own values come from structures that the learned potential PET-MAD relaxed and DFT didn't. The potential was trained on r²SCAN, and has no notion of charge.", "Fixed settings of the search for hops, unless a run says otherwise: BFGS relaxes the defect's forms to 0.015 eV/Å or for 150 steps, whichever comes first. A band starts with 5 to 9 images between its ends, and has springs of 1 eV/Å² and the improved tangent. FIRE moves it to 0.3 eV/Å or for 25 steps, and then, with its top image climbing and looser limits for the others, to 0.04 eV/Å or for 80 steps. A band that passes a resting place is split there. A top image that hasn't settled is then moved on its own, by BFGS. A hop is given up if its ends relax to other places, if over 0.12 eV/Å is left on its top image, or if an atom jumps over 2.2 Å between images. In a larger cell BFGS relaxes each form and saddle to 0.01 eV/Å or for 110 steps, with a saddle kept from moving along its band. Any band still running 120 minutes into the search is stopped, and so is any relaxation at 180 minutes.", "Fixed settings of DFT's correction of a hop: it takes up to 10 quasi-Newton steps, which start from the potential's force constants and move no atom over 0.2 Å. They end once the next is predicted to change the energy by under 0.02 eV, or 0.06 after the last that is allowed, and that change is added. A saddle whose first forces reach 0.15 eV/Å (rms) is also tested by a step off it.", "The remaining notes are on the crystal's structure and ground state.", "The gap in r²SCAN is typically 20 to 30% too narrow, by our tests."], "caution": "Some of these results are doubtful; see the notes after them.", "structure": {"cell": {"a": 3.183, "c": 5.183}, "sites": [["Ga", "2b", "1/3", "2/3", 0], ["N", "2b", "1/3", "2/3", 0.3769]], "relaxed_in": "r²SCAN", "starting_structure": "a calculated one from the Materials Project"}, "values": {"barrier_eV": 2.71, "path_crosses_the_crystal": "in the ab plane", "hops_calculated_in_DFT": [{"between": "two N sites", "length_Å": 3.18, "direction": "along a", "saddle_above_the_lowest_form_eV": 2.71}, {"between": "two N sites", "length_Å": 3.18, "saddle_above_the_lowest_form_eV": 2.85}], "neighbours_of_the_moving_ion": {"at_the_limiting_saddle": "1 Ga at 1.84 Å, 4 more Ga at 2.18 to 2.51 Å and 2 N at 2.60 to 2.87 Å", "nearest_other_atom_there": "Ga at 3.03 Å", "nearest_Ga_there_had_they_not_moved": "1.59 Å", "nearest_Ga_when_it_is_on_its_lattice_site": "4 at 1.95 Å"}, "by_the_learned_potential_alone": {"barrier_without_size_correction_eV": 4.2, "energies_along_the_limiting_hop_without_size_correction_eV": [0.0, 1.18, 2.97, 4.2, 2.83, 1.12, 0.0], "limiting_hop_bows_by_Å": 0.5}}, "ground_state": {"method": "r²SCAN", "program": "dft", "energy_above_hull_meV_per_atom": 0, "magnetic_order": "none"}, "notes_on_the_results": {"notes": ["The barrier isn't corrected for the strain between the defect and its periodic copies, which is often worth 0.1 eV. The potential's correction, from a cell of 216 atoms (14.1 Å), wasn't applied, since the potential is too far from r²SCAN here. By a sum over point charges, the charge's interaction with its copies makes the barrier too high by about 2.1 eV divided by the static permittivity, which wasn't calculated.", "On the potential's vacancy and saddle, r²SCAN found forces of 0.59 eV/Å (rms). Relaxing them in r²SCAN moved atoms by up to 0.50 Å. That took 5 steps for the vacancy and 6 steps for the saddle.", "Joining hops into one network in all three directions takes 2.85 eV, by a calculation that rests partly on structures which only the potential relaxed.", "The potential's own barrier is rough, as any over 3 eV is, since a potential learns few cells that are so squeezed.", "In the supercell the potential has 4.20 eV for the saddle that limits its own easiest path, and on the same structures, with no atom moved, a second potential, PET-OMat, has 3.56 eV.", "The search follows a limited number of forms and hops, and can miss a lower path. Of 3 candidate hops, 2 were followed to a saddle."]}, "run_times": {"this_property": ["The learned potential PET-MAD, relaxations and nudged elastic bands for a vacancy's hops (71 atoms, at least 2 paths, minima and saddles relaxed again with 215 atoms): 2.4 min on 16 vCPUs (AMD EPYC).", "The learned potential PET-MAD, finite-difference Hessian to precondition DFT's steps, 3 runs (71 atoms): 50 to 68 s each on 4 vCPUs, summing to 3.1 min.", "r²SCAN single point, 24 runs (71 atoms, 1 k-point, charged cell): 29 to 59 s each on 4 vCPUs (Intel Xeon), summing to 16 min.", "Together these used 1.9 vCPU-hours."]}}